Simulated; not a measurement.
{"material": "amorphous SiO₂/largely crystalline HfO₂ with an oxide layer of 50% Dy and 50% In, at 3.6×10¹⁴ cations/cm²", "family": "thinner and thicker dipole layers between amorphous silica and largely crystalline hafnia", "design": {"dopant": "Dy", "codopant": "In", "share": 50, "cations": 4}, "added_cations_1e14_per_cm2": {"Dy": 1.81, "In": 1.81}, "method": "Learned potentials made this structure. NEP89 quenched the two films, and PET-MAD relaxed them, and then, with every mass set to 25 u, melted the middle of the stack at 5000 K, held it at 3200 K for 4.5 ps, cooled it to 1400 K in 9 ps and then to 100 K, and relaxed it. r²SCAN in our DFT code at 500 eV (PAW, Γ point, dipole correction) then relaxed it for up to 12 steps, towards 0.12 eV/Å. Atoms tagged 0 stayed where the potentials put them, and those tagged 2 moved as one body. The undoped stacks' and crystalline oxides' values were calculated beforehand in our DFT code, with the same PAW files. A threshold shift is the vacuum step of a blank, which is the same stack with a layer of HfO₂, less this stack's. The learned potential is poor for open 4f shells, so it melted Y in place of Dy, and only the DFT relaxation tells the two apart. There Dy is trivalent, with its 4f electrons held in the core, so their levels are left out of the gap. The blank's layer has as many cations as this one. What HSE06 adds to the blank is taken from a blank with eight. No cell was tested for whether bonds still join the silica to the hafnia.", "check_against_measurements": "At this dose the method failed its check. With La, Al and Y, mean shifts from the blank were 0.165 V off, where predicting no shift gives 0.166, though the three came out in the measured order. From the stack with no layer, which wasn't the check's zero, they were 0.05 V off. The measured values were interpolated or scaled from other doses, and the other elements and quantities are unchecked at this one. Measured with Dy alone, in other stacks: about −0.25 V from a 1 nm cap, of which an unknown share reached the interface (Van Elshocht et al., Journal of Vacuum Science and Technology B 27, 209, 2009). No measured shift was compared for In.", "limits": "There is no silicon channel, gate metal or fixed charge, and the layer was put at the interface by hand. The potentials have no explicit long-range electrostatics. PET-MAD's energies favour large dipoles more than r²SCAN's do, so it probably exaggerates differences between layers. The slab's free faces can set its gap. The melt's height is fixed by an assumed volume for each oxide, which the added thickness mostly repeats.", "note": "This is one small glass. Its step scatters from glass to glass by 0.6 to 1.2 V, depending on the layer, so only the mean of many is a prediction. A state's shares are as our DFT code divides it among the atoms, and another division would give other shares.", "caution": "Some of these results are doubtful; see the notes after them.", "zero_of_the_shifts": "The blank only adds HfO₂ to HfO₂, which should shift nothing, yet its vacuum step lies 0.21 ± 0.05 V from that of the stack with no layer, for an unknown cause. So the zero of these shifts is unsure by about that much, and those from the blank were mostly more negative than the measured ones. This layer's mean shift is negative from the blank and positive from the stack with no layer, so the calculation doesn't show which way it moves a threshold.", "threshold_shift_of_all_cells_V": {"mean": -0.118, "standard_error": 0.064, "cells": 128, "mean_from_the_stack_with_no_layer": 0.095}, "r2SCAN": {"vacuum_step_hafnia_less_silica_eV": -1.18, "slab_gap_eV": 3.83, "highest_filled_state_shares": {"Si": 0.01, "O": 0.95, "Hf": 0.01, "Dy": 0.01, "In": 0.02}, "lowest_empty_state_shares": {"Si": 0.02, "O": 0.5, "Hf": 0.43, "Dy": 0.01, "In": 0.04}, "threshold_shift_V": 0.514, "largest_force_left_eV_per_angstrom": 0.084, "dopants": {"Dy": {"effective_coordination_number": 5.27, "oxygen_bond_angstrom": 2.292, "share_of_its_oxygens_on_Si": 0.58, "share_of_its_oxygens_on_Hf": 0.42}, "In": {"effective_coordination_number": 5.07, "oxygen_bond_angstrom": 2.13, "share_of_its_oxygens_on_Si": 0.4, "share_of_its_oxygens_on_Hf": 0.5}}, "Si_O_Si_bridges": 42, "oxygens_on_one_Si": 12, "O_O_bonds": 0}, "structure_from_the_learned_potentials": {"cell_angstrom": [10.5, 10.5, 28.0], "elements": "Si O Si O O O O O O Si O O Si O O O Si O O O Si O O O Si O O O O O Si O Si Si Si Si Si Si O O O O O Si Si O O O Si O O Si O Si Si O O Si O Si O O O O Si O O O O O Si O O O O Hf O O O O Hf O O Hf O Hf Hf O O O O O Hf O Hf O Hf O Hf Hf Hf O Hf O Hf O Hf O Hf O O Hf O O Hf O Hf O O O O O O Hf Hf Hf Hf O O O O Hf O O O O O O O O O Hf O O O Dy O In O O O In Dy O", "tags": "1101011001111011100000001111101011110001110010010010100110011011100100011222211212221212111121121112121222112221121122111211122112222222111122121111111111", "positions_angstrom": [[0.774, 5.619, 12.977], [1.424, 6.142, 14.44], [9.562, 9.841, 6.574], [9.817, 9.145, 11.772], [8.583, 8.67, 5.966], [2.672, 3.635, 14.696], [9.655, 4.453, 16.854], [3.155, 3.699, 8.129], [9.185, 4.072, 5.869], [3.444, 9.812, 14.726], [1.306, 0.184, 9.695], [2.751, 1.181, 11.648], [7.447, 7.482, 9.759], [2.905, 9.26, 7.861], [3.316, 9.322, 10.503], [5.927, 3.473, 9.974], [2.13, 9.309, 9.387], [1.441, 1.63, 7.564], [7.373, 2.01, 6.048], [2.531, 6.176, 7.579], [7.741, 3.559, 6.5], [5.068, 5.57, 7.858], [2.299, 7.861, 5.638], [6.284, 1.317, 8.32], [1.337, 1.428, 10.703], [1.559, 2.809, 9.887], [9.021, 7.279, 10.124], [4.7, 8.747, 15.214], [8.56, 0.669, 12.781], [8.574, 0.166, 7.591], [6.186, 8.912, 12.133], [7.752, 3.458, 8.156], [3.576, 10.169, 11.86], [7.006, 2.492, 9.243], [5.513, 4.992, 10.501], [8.85, 1.852, 11.703], [7.122, 0.737, 7.064], [2.515, 6.272, 5.961], [0.587, 4.054, 7.584], [5.198, 10.252, 12.043], [9.859, 5.096, 13.583], [3.963, 5.364, 9.997], [2.121, 0.061, 5.66], [1.067, 1.28, 5.996], [8.987, 9.619, 13.128], [4.037, 5.784, 5.484], [10.129, 0.573, 5.661], [1.02, 8.181, 9.798], [3.575, 5.255, 8.413], [0.416, 9.106, 7.085], [5.301, 4.748, 12.089], [7.108, 8.424, 6.665], [1.779, 4.579, 12.327], [5.492, 5.781, 6.298], [1.964, 9.177, 6.535], [6.769, 8.652, 10.65], [5.29, 7.685, 12.691], [1.657, 3.068, 8.301], [7.347, 8.009, 8.224], [2.442, 5.14, 15.249], [6.638, 6.093, 10.088], [6.373, 9.893, 6.505], [2.962, 9.477, 13.185], [1.847, 4.786, 16.732], [10.332, 7.87, 10.905], [0.985, 2.749, 5.286], [1.237, 5.369, 5.413], [8.042, 1.74, 10.256], [6.233, 7.219, 6.032], [6.572, 4.59, 5.972], [0.334, 4.105, 5.984], [7.454, 8.957, 13.171], [7.54, 4.421, 18.524], [2.31, 8.274, 20.893], [0.547, 3.341, 22.708], [4.059, 7.16, 21.18], [5.804, 5.754, 20.694], [2.262, 7.258, 17.185], [6.026, 9.183, 17.934], [7.563, 0.534, 22.645], [7.485, 8.012, 17.398], [4.055, 3.345, 22.706], [0.553, 0.532, 22.651], [4.052, 1.909, 21.182], [5.114, 2.956, 14.018], [0.559, 7.158, 21.186], [9.46, 0.478, 18.51], [7.55, 3.343, 22.704], [5.612, 3.965, 16.91], [3.745, 9.858, 18.228], [9.052, 6.86, 16.581], [7.077, 5.854, 14.327], [9.301, 4.493, 22.281], [5.961, 1.466, 16.863], [5.621, 0.513, 18.57], [2.297, 0.497, 20.696], [2.238, 5.779, 18.574], [9.778, 9.248, 14.473], [8.824, 5.286, 15.184], [2.3, 4.492, 22.281], [0.626, 3.127, 17.428], [5.802, 3.025, 20.886], [5.399, 6.912, 14.498], [4.051, 5.784, 22.648], [0.548, 1.907, 21.179], [4.065, 8.592, 22.708], [9.399, 5.626, 18.577], [0.396, 6.94, 19.026], [5.804, 4.494, 22.275], [7.558, 8.593, 22.706], [5.809, 8.277, 20.885], [4.0, 8.208, 17.202], [0.589, 4.408, 18.936], [9.302, 5.753, 20.701], [2.308, 0.676, 18.543], [8.366, 3.258, 12.266], [9.312, 9.745, 22.277], [9.312, 8.275, 20.893], [2.317, 2.033, 17.065], [3.881, 5.884, 15.107], [0.725, 9.979, 18.037], [0.563, 8.59, 22.714], [4.151, 7.011, 18.941], [5.539, 5.314, 18.425], [7.417, 2.902, 17.147], [7.554, 1.909, 21.175], [5.811, 9.742, 22.276], [7.723, 6.996, 19.025], [0.568, 1.791, 19.083], [5.806, 0.5, 20.694], [7.55, 5.786, 22.653], [7.558, 7.16, 21.181], [4.055, 0.534, 22.65], [2.3, 3.021, 20.896], [9.307, 0.5, 20.69], [2.295, 5.749, 20.698], [8.792, 9.492, 17.372], [10.481, 1.675, 11.505], [4.075, 1.685, 19.124], [9.412, 1.92, 17.132], [0.553, 5.782, 22.658], [2.31, 9.743, 22.282], [7.526, 1.444, 18.954], [9.301, 3.027, 20.888], [7.877, 3.512, 15.276], [3.479, 3.345, 12.664], [3.801, 4.523, 18.708], [6.802, 3.775, 13.395], [3.812, 0.835, 14.785], [2.384, 9.33, 15.831], [0.454, 6.824, 11.954], [4.252, 2.529, 15.899], [0.376, 8.58, 16.324], [5.815, 6.866, 16.751]]}, "structure_after_r2SCAN": {"cell_angstrom": [10.5, 10.5, 28.0], "elements": "Si O Si O O O O O O Si O O Si O O O Si O O O Si O O O Si O O O O O Si O Si Si Si Si Si Si O O O O O Si Si O O O Si O O Si O Si Si O O Si O Si O O O O Si O O O O O Si O O O O Hf O O O O Hf O O Hf O Hf Hf O O O O O Hf O Hf O Hf O Hf Hf Hf O Hf O Hf O Hf O Hf O O Hf O O Hf O Hf O O O O O O Hf Hf Hf Hf O O O O Hf O O O O O O O O O Hf O O O Dy O In O O O In Dy O", "tags": "1101011001111011100000001111101011110001110010010010100110011011100100011222211212221212111121121112121222112221121122111211122112222222111122121111111111", "positions_angstrom": [[0.699, 5.638, 12.852], [1.261, 6.227, 14.329], [9.562, 9.841, 6.574], [9.778, 9.104, 11.804], [8.583, 8.67, 5.966], [2.647, 3.892, 14.697], [9.714, 4.97, 16.706], [3.155, 3.699, 8.129], [9.185, 4.072, 5.869], [3.336, 10.199, 14.621], [1.282, 0.236, 9.672], [2.724, 1.254, 11.577], [7.42, 7.503, 9.759], [2.905, 9.26, 7.861], [3.262, 9.348, 10.49], [5.884, 3.502, 9.922], [2.092, 9.354, 9.363], [1.441, 1.63, 7.564], [7.373, 2.01, 6.048], [2.531, 6.176, 7.579], [7.741, 3.559, 6.5], [5.068, 5.57, 7.858], [2.299, 7.861, 5.638], [6.284, 1.317, 8.32], [1.291, 1.481, 10.682], [1.5, 2.861, 9.875], [8.986, 7.282, 10.126], [4.596, 9.152, 15.108], [8.529, 0.698, 12.752], [8.574, 0.166, 7.591], [6.128, 9.016, 12.066], [7.752, 3.458, 8.156], [3.527, 10.256, 11.799], [6.978, 2.511, 9.236], [5.48, 5.014, 10.474], [8.807, 1.902, 11.702], [7.122, 0.737, 7.064], [2.515, 6.272, 5.961], [0.587, 4.054, 7.584], [5.153, 10.366, 11.961], [9.679, 5.345, 13.362], [3.933, 5.402, 9.986], [2.121, 0.061, 5.66], [1.067, 1.28, 5.996], [8.928, 9.657, 13.113], [4.037, 5.784, 5.484], [10.129, 0.573, 5.661], [0.941, 8.263, 9.718], [3.575, 5.255, 8.413], [0.416, 9.106, 7.085], [5.27, 4.776, 12.051], [7.108, 8.424, 6.665], [1.678, 4.495, 12.342], [5.492, 5.781, 6.298], [1.964, 9.177, 6.535], [6.753, 8.708, 10.614], [5.167, 7.841, 12.611], [1.657, 3.068, 8.301], [7.347, 8.009, 8.224], [2.394, 5.412, 15.16], [6.605, 6.125, 10.087], [6.373, 9.893, 6.505], [2.862, 9.653, 13.144], [1.889, 5.16, 16.684], [10.311, 7.89, 10.858], [0.985, 2.749, 5.286], [1.237, 5.369, 5.413], [8.001, 1.775, 10.262], [6.233, 7.219, 6.032], [6.572, 4.59, 5.972], [0.334, 4.105, 5.984], [7.365, 9.039, 13.146], [7.524, 4.921, 18.399], [2.223, 8.816, 20.776], [0.46, 3.883, 22.591], [3.972, 7.702, 21.063], [5.718, 6.296, 20.577], [2.22, 7.682, 17.038], [5.924, 9.676, 17.7], [7.476, 1.076, 22.528], [7.408, 8.482, 17.252], [3.968, 3.887, 22.59], [0.467, 1.074, 22.534], [3.966, 2.451, 21.065], [5.151, 3.279, 14.112], [0.472, 7.7, 21.07], [9.374, 0.979, 18.42], [7.464, 3.885, 22.587], [5.538, 4.403, 16.897], [3.675, 10.284, 18.279], [8.948, 7.29, 16.511], [7.01, 6.222, 14.291], [9.214, 5.035, 22.164], [5.867, 1.882, 16.769], [5.524, 0.958, 18.491], [2.21, 1.039, 20.58], [2.19, 6.237, 18.47], [9.68, 9.333, 14.489], [8.818, 5.723, 15.049], [2.214, 5.034, 22.165], [0.57, 3.592, 17.336], [5.716, 3.567, 20.77], [5.317, 7.244, 14.476], [3.965, 6.326, 22.531], [0.462, 2.449, 21.062], [3.978, 9.134, 22.591], [9.337, 6.118, 18.436], [0.31, 7.478, 18.848], [5.717, 5.036, 22.159], [7.472, 9.135, 22.589], [5.723, 8.819, 20.768], [3.941, 8.704, 17.132], [0.515, 4.909, 18.845], [9.215, 6.295, 20.584], [2.226, 1.114, 18.46], [8.327, 3.292, 12.287], [9.225, 10.287, 22.16], [9.226, 8.817, 20.776], [2.223, 2.419, 16.954], [3.776, 6.219, 14.96], [0.628, 10.443, 18.013], [0.477, 9.132, 22.597], [4.066, 7.522, 18.85], [5.495, 5.817, 18.348], [7.303, 3.36, 17.077], [7.467, 2.451, 21.058], [5.725, 10.284, 22.16], [7.597, 7.511, 18.905], [0.5, 2.285, 18.981], [5.72, 1.042, 20.577], [7.463, 6.328, 22.536], [7.472, 7.702, 21.064], [3.969, 1.076, 22.533], [2.213, 3.563, 20.779], [9.221, 1.042, 20.573], [2.208, 6.291, 20.581], [8.725, 9.937, 17.358], [10.436, 1.704, 11.485], [3.996, 2.174, 18.993], [9.341, 2.411, 17.049], [0.466, 6.324, 22.541], [2.224, 10.285, 22.165], [7.431, 1.945, 18.846], [9.214, 3.569, 20.771], [7.88, 3.959, 15.245], [3.463, 3.313, 12.754], [3.767, 5.037, 18.693], [6.822, 4.053, 13.374], [3.642, 1.252, 14.482], [2.336, 9.869, 15.844], [0.578, 6.82, 11.768], [4.16, 2.856, 15.883], [0.332, 8.944, 16.426], [5.697, 7.298, 16.68]]}, "notes_on_the_results": {"known_limit": "Where our DFT code holds a lanthanide's 4f shell in the core, it uses pslibrary's PAW files with an added f projector. That projector was set by agreement with VASP, so a repeat in VASP isn't wholly independent. "}, "run_times": ["melt and quench of 2 cells with the learned potential PET-MAD, 64 runs (154 atoms): 1,740 to 5,097 s each on 4 vCPUs (AMD EPYC, Intel Xeon).", "r²SCAN relaxation in our DFT code, 128 runs (154 atoms): 79 to 1,364 s each on 16 vCPUs (AMD EPYC, Intel Xeon).", "HSE06 single point in our DFT code, 4 runs (154 atoms): 399 to 471 s each on 16 vCPUs (AMD EPYC)."]}